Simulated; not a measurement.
{"formula": "GeO2", "space_group": "Cc", "property": "lattice thermal conductivity", "of": {"temperature_K": 600}, "method": {"name": "the phonons' Boltzmann equation by relaxation times, with three-phonon and isotope scattering, and wave-like tunnelling between branches, on forces from r²SCAN", "program": "The DFT code and phono3py 4.13, with our own scripts for the force constants", "known_error": "In our tests near 300 K, some in PBEsol, crystals that were too anharmonic for this method or had imaginary modes came out at 0.3 to 4 times the measured value."}, "notes": ["An element's sites are numbered in the order in which the structure lists them.", "Wavevectors q are in the reciprocal axes of the conventional cell.", "The remaining notes are on the crystal's structure and ground state.", "The gap in r²SCAN is typically 20 to 30% too narrow, by our tests."], "caution": "Some of these results are doubtful; see the notes after them.", "structure": {"cell": {"a": 5.12, "b": 8.881, "c": 8.526, "beta": 91.7}, "sites": [["Ge", "4a", 0, 0.1197, 0], ["Ge", "4a", 0.0051, 0.2192, 0.627], ["O", "4a", 0.3322, 0.1265, 0.0503], ["O", "4a", 0.3347, 0.2683, 0.6339], ["O", "4a", 0.404, 0.3148, 0.3158], ["O", "4a", 0.4158, 0.43, 0.0037]], "relaxed_in": "r²SCAN", "starting_structure": "a calculated one from the Alexandria database"}, "values": {"conductivity_W_per_m_K": null}, "ground_state": {"method": "r²SCAN", "program": "dft", "energy_above_hull_meV_per_atom": 90, "magnetic_order": "none"}, "notes_on_the_results": {"notes": ["The conductivity isn't settled, since the fitted force constants give imaginary phonons, among them one of 16i cm⁻¹ at q = (1/6, 1/2, −1/6) (in the Brillouin zone of Cc), with 55% of its kinetic energy on O (27% on O3 and 13% on O4) and 45% on Ge (26% on Ge2 and 18% on Ge1), so the crystal may be unstable at 0 K in this method, though the error from the fit or the k-points can be as large in a soft mode.", "With the imaginary modes simply left out, phono3py gives 1.4 W/(m K) at 600 K, as a mean over directions, with principal values from 1.1 to 1.5. That is by relaxation times and tunnelling, and without four-phonon scattering. It may be far off, and counts as no value. In our test in DFT, five real crystals with modes of up to 110i cm⁻¹ came out at 0.3 to 1.9 times their measured conductivities.", "Its harmonic spectrum, by frozen waves, leaves it unsettled whether any mode is imaginary. The lowest came out at 6i cm⁻¹ at q = (0, 3/4, 1/4).", "The remaining notes are on the crystal's structure and ground state.", "The crystal lies 90 meV per atom above another structure of this formula, one from the Materials Project in space group P4_2/mnm."]}, "run_times": {"this_property": ["Drawing of randomly displaced supercells: 2 s on 4 vCPUs (Intel Xeon).", "r²SCAN single point, 84 runs: from 12 s (36 atoms, 6 k-points) to 33 s (60 atoms, 4 k-points) on 4 vCPUs (Intel Xeon), summing to 30 min.", "r²SCAN single point, 62 runs: from 6 s (48 atoms, 2×2×2 k-mesh) to 23 s (60 atoms, 6 k-points) on 16 vCPUs, summing to 11 min.", "r²SCAN DFPT permittivity and Born charges with their ground state (12 atoms, 48 k-points, further k-points of its own for the field's response): 16 s on 16 vCPUs (Intel Xeon).", "phono3py, harmonic phonons, after a fit of force constants to given forces (12 atoms, 770 q-points): 2.5 min on 16 vCPUs (AMD EPYC).", "phono3py, phonon Boltzmann transport by relaxation times with three-phonon scattering, after a fit of force constants to given forces (12 atoms, 770 q-points): 5.1 min on 16 vCPUs (AMD EPYC).", "Together these used 7.0 vCPU-hours."]}}